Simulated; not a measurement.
{"formula": "Sr4GeAs4", "space_group": "P4_2/nmc", "property": "spin–orbit splittings at the band edges", "method": {"name": "r²SCAN with spin–orbit coupling", "program": "dft", "known_error": "In our tests on 11 semiconductors with no atom heavier than tellurium, r²SCAN's split-off energies were typically 5% under the measured ones (in Carrier and Wei, arXiv:cond-mat/0403409), while its gaps are usually too narrow, and its spin splittings have had only one test against measurement (Sakano et al., arXiv:1205.3005)."}, "notes": ["The bands, and so the gap, were made self-consistent with spin–orbit coupling, with no atom moved.", "The crystal has an inversion, which with time reversal keeps every level twofold, so no band's spins are split."], "caution": "Some of these results are doubtful; see the notes after them.", "values": {"r²SCAN_gap_without_the_coupling_eV": 0.36, "r²SCAN_gap_with_the_coupling_eV": 0.29, "valence_top_at": "Γ", "conduction_bottom_at": "Γ", "valence_spin_splitting_meV": 0, "valence_spin_splitting_coefficient_α_eV_Å": 0, "conduction_spin_splitting_meV": 0, "conduction_spin_splitting_coefficient_α_eV_Å": 0}, "structure": {"origin_choice": 2, "cell": {"a": 8.935, "c": 6.543}, "sites": [["Sr", "8g", 0.25, 0.017, 0.5634], ["Ge", "2a", 0.75, 0.25, 0.75], ["As", "8g", 0.25, 0.5196, 0.043]], "relaxed_in": "r²SCAN+rVV10", "starting_structure": "a calculated one from the Alexandria database"}, "ground_state": {"method": "r²SCAN+rVV10", "program": "dft", "energy_above_hull_meV_per_atom": 30, "magnetic_order": "none"}, "notes_on_the_results": {"notes": ["Without the coupling, the valence edge at Γ has three levels within 189 meV. With it, the second pair of levels there lies 63 meV lower than the first, and the third 318 meV lower. The closest fit to one threefold level has a split-off energy of 223 meV. That doesn't count as a value, since without the coupling another level lies only 298 meV beyond them, and may be among those pairs.", "Without the coupling, the conduction edge isn't a threefold level that lies clear of the other bands, so it gets no split-off energy.", "The remaining notes are on the crystal's structure and ground state.", "The crystal lies 30 meV per atom above another structure of this formula, one from the Materials Project in space group P-43n.", "In r²SCAN+rVV10, a gap as narrow as this crystal's is often half the real one, or less."]}, "run_times": {"this_property": ["r²SCAN single point, 2 runs (18 atoms): 10 s (16 k-points) and 21 s (72 k-points) on 4 vCPUs (AMD EPYC).", "r²SCAN single point with band energies (18 atoms, 54 k-points, bands at 54 k-points): 17 s on 16 vCPUs (AMD EPYC).", "r²SCAN single point with band energies (18 atoms, 54 k-points, bands at 3 k-points): 21 s on 4 vCPUs (AMD EPYC).", "r²SCAN+SOC single point with band energies (18 atoms, 36 k-points, with a search for the band edges over many further k-points): 22 s on 16 vCPUs (AMD EPYC).", "Together these used 14 vCPU-minutes."]}}